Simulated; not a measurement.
{"property": "hyperfine couplings of a paramagnetic defect, as ESR and ENDOR would see them", "host": "4H-SiC", "formula": "SiC", "defect": "F on a site of C next to Sc on a site of Si", "symbol": "F_C–Sc_Si", "charge": 1, "spin_S": "1/2", "lies_on": "the hexagonal site of C and the quasi-cubic site of Si", "method": "Every coupling is calculated by DFT, and not measured, in the plane-wave PAW program VASP 6.6.1 (a patched build), with the tensors as in Szász, Hornos, Marsman and Gali (Phys. Rev. B 88, 075202). Each is under its method's name: the screened hybrid HSE06; DD-PBE0, an unscreened hybrid with a share of 1/ε∞ = 0.151 of exact exchange (with ε∞ from r²SCAN in our DFT code); the meta-GGA r²SCAN; or the GGA PBEsol. With less exact exchange a trapped carrier tends to spread further. The cell has 160 sites, on r²SCAN's lattice from our DFT code, with the Γ point alone, a cutoff of 400 eV and the PAW files C, F, Sc_sv and Si_GW. The starting structure and the spin came from an earlier search over sites, shapes and spins, in r²SCAN and HSE06 in our DFT code. HSE06 relaxed it at that spin, aiming at forces under 0.05 eV/Å. Each method was then made self-consistent at that one structure and spin, from HSE06's orbitals. To show the one k-point's error, which is probably smaller in the hybrids, PBEsol was also run on a 2×2×2 Monkhorst–Pack mesh. The contact term includes VASP's perturbative term for the core's polarisation at C, F and Sc, which VASP finds with a GGA's potential in every method. It leaves out the frozen core's polarisation at Si. The calculation is scalar-relativistic, with no spin–orbit coupling, and so has no g shift and no orbital term. It has no vibrations either. Nuclear spins, moments and abundances are from EasySpin's table, after Stone (IAEA INDC(NDS)-0658 and 0650).", "lab_check": "For nuclei other than transition-metal guests' own, the method passed its check against 73 measured couplings of 45 centres: HSE06's median error in a coupling's size was 7%, with 65 within 30%. DD-PBE0's was 7%, r²SCAN's 10% and PBEsol's 19%. HSE06's median error in 16 measured quadrupole couplings' sizes was 8%, and 58 of 71 centres had the point group of their source's model. Signs weren't checked, and many of the measured values were read from abstracts or from others' tables. Another 8 measured centres have no finished calculation.", "known_error": "In tests in HSE06 on a few centres, the largest coupling of the atom with the most spin changed by up to 7% in a cell twice as large (5 centres, in SiC, AlN, Si₃N₄ and HfO₂), by up to 3% with a higher cutoff and finer grids (9 centres), and by under 1% when relaxed further (10). In the first two of those tests, weaker couplings changed by up to 11% and 6%. All of those were at the Γ point. For five more centres in smaller cells of InGaZnO₄, In₂O₃ and ZnO, three of them at a mean-value point, the higher cutoff and finer grids changed none by over 4%. In narrower gaps the spin reaches further, and the errors are larger: for Se⁺ in Si, in PBEsol, 512 sites on a mesh changed the nearest Si's coupling by about 20%, and a weaker one by over a factor of two. Each PAW file was tested on a few small radicals or free ions, against all-electron X2C in PySCF in the same functional, with the coupling's operator by our own code. Each isotope below has VASP's error in a for the worst test with s-like spin, and for the worst with pure p or d spin, whose a comes from polarisation alone, where there was such a test. Those errors are percentages of the all-electron HSE06 value, and a positive one lies on the side away from zero. With p or d spin, much of r²SCAN's and PBEsol's difference from HSE06 in a is this error in the core's treatment, so b and the atoms' spins compare the functionals more fairly. The field gradients weren't tested in that way. Quadrupole couplings of B, Zn, Ga, Ge and In may be somewhat off. Searching 61 defects again, with three times the random moves, found a lower state at 7 of their 183 stable charges (4%).", "definitions": "Couplings are for H = S·A·I, with the state's whole spin S, and include the sign of the isotope's magnetic moment. The isotropic part a is the contact term. The axial part b is half of the dipolar principal value of largest size, so an axial tensor has a + 2b along its axis and a − b across it. At g = 2, 28.0 MHz splits a line by 1 mT. Vzz is the electric field gradient's principal value of largest size, and η is |Vxx − Vyy|/|Vzz|. In the methods other than HSE06, b and Vzz are from the principal values whose axes lie nearest to HSE06's. An atom's spin is the net spin, in electrons, of all the space that is nearer to it than to any other atom, so a vacancy's is shared among its neighbours. The parts by angular momentum are those within its PAW sphere, which misses much of a diffuse orbital and can take in some of a neighbour's. Places are in Å from the defect's middle. They and the axes are in the Cartesian frame of the primitive cell below. A small v is a vacancy.", "structure_in_HSE06": {"in_words": "One F lies 0.66 Å from a 4-fold site of C, with 2 Si at 1.88 to 1.89 Å and 1 Sc at 2.12 Å. One Sc lies on a 4-fold site of Si, with 4 C at 2.08 to 2.94 Å and 1 F at 2.12 Å. Those two atoms are 2.12 Å apart.", "atoms_as_element_x_y_z_spin": ["F 0.92 0.53 0.03 0.11", "Sc -0.92 -0.53 -0.03 0.10", "Si 2.31 -0.69 0.34 0.01", "Si 0.55 2.35 0.34 0.01", "C -1.04 -2.55 -0.50 0.00", "C -2.74 0.38 -0.50 0.00", "C -1.01 -0.58 2.16 0.01", "Si 0.46 0.27 -2.58 0.43"]}, "spin_on_all_atoms_by_element": {"HSE06": {"C": 0.23, "F": 0.11, "Sc": 0.1, "Si": 0.56}, "DD-PBE0": {"C": 0.24, "F": 0.11, "Sc": 0.1, "Si": 0.56}, "r²SCAN": {"C": 0.23, "F": 0.11, "Sc": 0.1, "Si": 0.57}, "PBEsol": {"C": 0.26, "F": 0.1, "Sc": 0.1, "Si": 0.54}, "PBEsol on the mesh": {"C": 0.25, "F": 0.1, "Sc": 0.1, "Si": 0.55}}, "isotopes": {"¹⁹F": {"I": "1/2", "γ/2π_MHz/T": 40.078, "natural_abundance_percent": 100.0, "tests_on_radicals": {"with s-like spin": {"all_electron_a_in_HSE06_MHz": 999, "VASP's_error_percent": {"HSE06": -1, "r²SCAN": 7, "PBEsol": 0}}, "with pure p spin": {"all_electron_a_in_HSE06_MHz": 153, "VASP's_error_percent": {"HSE06": 32, "r²SCAN": 205, "PBEsol": 59}}, "VASP's_error_in_b_in_HSE06_percent": 1}}, "⁴⁵Sc": {"I": "7/2", "γ/2π_MHz/T": 10.359, "Q_barn": -0.22, "natural_abundance_percent": 100.0, "tests_on_radicals": {"with pure d spin": {"all_electron_a_in_HSE06_MHz": -230, "VASP's_error_percent": {"HSE06": 3, "r²SCAN": -24, "PBEsol": 4}}, "with s-like spin": {"all_electron_a_in_HSE06_MHz": 1569, "VASP's_error_percent": {"HSE06": -4, "r²SCAN": 1, "PBEsol": -4}}, "VASP's_error_in_b_in_HSE06_percent": 13}}, "²⁹Si": {"I": "1/2", "γ/2π_MHz/T": -8.465, "natural_abundance_percent": 4.6832, "tests_on_radicals": {"with s-like spin": {"all_electron_a_in_HSE06_MHz": -416, "VASP's_error_percent": {"HSE06": 1, "r²SCAN": -5, "PBEsol": 2}}, "with pure p spin": {"all_electron_a_in_HSE06_MHz": -145, "VASP's_error_percent": {"HSE06": 3, "r²SCAN": -15, "PBEsol": 8}}, "VASP's_error_in_b_in_HSE06_percent": -1}}, "¹³C": {"I": "1/2", "γ/2π_MHz/T": 10.708, "natural_abundance_percent": 1.07, "tests_on_radicals": {"with s-like spin": {"all_electron_a_in_HSE06_MHz": 288, "VASP's_error_percent": {"HSE06": 1, "r²SCAN": 9, "PBEsol": 5}}, "with pure p spin": {"all_electron_a_in_HSE06_MHz": 83.2, "VASP's_error_percent": {"HSE06": 5, "r²SCAN": 40, "PBEsol": 19}}, "VASP's_error_in_b_in_HSE06_percent": 3}}}, "about_the_shells": "No symmetry was imposed on the runs. The approximate point group has those of the crystal's operations that keep the nearby atoms within 0.07 Å (0.2 Å in a flexible network, if its bonds match), and the main spins and their couplings within 15%, in HSE06 or on a mesh if one was run. Spins and tensors are averaged over it, since the supercell and its k-point often have less symmetry than the defect. Where they split like nuclei by more than that, the group found is too low. A shell is the nuclei of one element that lie about as far from the defect's middle and whose principal values match within about 5% of the largest, by symmetry or by chance. Its values are their mean, and its place, neighbours and axis are those of one of them. Only the defect's own atoms, those with the most spin and the most strongly coupled are given, and none that lies nearly as close to the defect's image in the next cell. The values are for one frozen structure, whose spin can be gathered on fewer atoms than ESR finds. A real centre that hops or tunnels between like distortions shows their average, and one on another of the host's sites may differ.", "approximate_point_group": "Cs", "shells": [{"nucleus": "¹⁹F", "count": 1, "role": "the defect's own", "place_Å": "0.92 0.53 0.03", "from_the_nearest_atom_with_the_most_spin_Å": 2.66, "neighbours": "2 Si at 1.88 to 1.89 Å and 1 Sc at 2.12 Å", "spin_on_each_atom": {"HSE06": 0.108, "DD-PBE0": 0.106, "r²SCAN": 0.106, "PBEsol": 0.102, "PBEsol on the mesh": 0.101}, "spin_in_its_sphere_in_HSE06": {"s": 0.008, "p": 0.031}, "isotropic_a_MHz": {"HSE06": 819, "DD-PBE0": 817, "r²SCAN": 817, "PBEsol": 838, "PBEsol on the mesh": 771}, "core's_part_of_a_in_HSE06_MHz": -40.3, "axial_b_MHz": {"HSE06": 80.2, "DD-PBE0": 79.6, "r²SCAN": 83.7, "PBEsol": 76.4, "PBEsol on the mesh": 75.6}, "principal_values_in_HSE06_MHz": [979, 741, 737], "axis_of_b_in_HSE06": "0.19 0.11 0.98"}, {"nucleus": "⁴⁵Sc", "count": 1, "role": "the defect's own", "place_Å": "-0.92 -0.53 -0.03", "from_the_nearest_atom_with_the_most_spin_Å": 3.0, "neighbours": "4 C at 2.08 to 2.94 Å and 1 F at 2.12 Å", "spin_on_each_atom": {"HSE06": 0.098, "DD-PBE0": 0.099, "r²SCAN": 0.098, "PBEsol": 0.101, "PBEsol on the mesh": 0.101}, "spin_in_its_sphere_in_HSE06": {"s": 0.006, "p": 0.011, "d": 0.049}, "isotropic_a_MHz": {"HSE06": 62.9, "DD-PBE0": 59.1, "r²SCAN": 65.0, "PBEsol": 50.2, "PBEsol on the mesh": 63.0}, "core's_part_of_a_in_HSE06_MHz": -7.79, "axial_b_MHz": {"HSE06": 11.6, "DD-PBE0": 11.5, "r²SCAN": 11.5, "PBEsol": 11.1, "PBEsol on the mesh": 10.5}, "principal_values_in_HSE06_MHz": [86.1, 53.8, 48.9], "axis_of_b_in_HSE06": "-0.51 -0.29 0.81", "quadrupole_coupling_eQVzz/h_MHz": {"HSE06": -15.8, "DD-PBE0": -15.8, "r²SCAN": -15.1, "PBEsol": -15.8, "PBEsol on the mesh": -16.2}, "η_in_HSE06": 0.33}, {"nucleus": "²⁹Si", "count": 1, "role": "the one with the most spin in HSE06", "place_Å": "0.46 0.27 -2.58", "neighbours": "3 C at 1.85 to 1.86 Å", "spin_on_each_atom": {"HSE06": 0.434, "DD-PBE0": 0.419, "r²SCAN": 0.437, "PBEsol": 0.374, "PBEsol on the mesh": 0.385}, "spin_in_its_sphere_in_HSE06": {"s": 0.025, "p": 0.175, "d": 0.007}, "isotropic_a_MHz": {"HSE06": -197, "DD-PBE0": -181, "r²SCAN": -247, "PBEsol": -153, "PBEsol on the mesh": -163}, "axial_b_MHz": {"HSE06": -59.3, "DD-PBE0": -57.7, "r²SCAN": -59.5, "PBEsol": -52.2, "PBEsol on the mesh": -53.6}, "principal_values_in_HSE06_MHz": [-316, -139, -137], "axis_of_b_in_HSE06": "-0.01 0.00 1.00"}, {"nucleus": "²⁹Si", "count": 1, "place_Å": "-1.06 -0.61 -4.87", "from_the_nearest_atom_with_the_most_spin_Å": 2.89, "neighbours": "4 C at 1.87 to 1.90 Å", "spin_on_each_atom": {"HSE06": 0.029, "DD-PBE0": 0.029, "r²SCAN": 0.028, "PBEsol": 0.028, "PBEsol on the mesh": 0.03}, "spin_in_its_sphere_in_HSE06": {"s": 0.004, "p": 0.008, "d": 0.006}, "isotropic_a_MHz": {"HSE06": -39.6, "DD-PBE0": -38.9, "r²SCAN": -41.4, "PBEsol": -36.6, "PBEsol on the mesh": -39.7}, "axial_b_MHz": {"HSE06": -3.72, "DD-PBE0": -3.6, "r²SCAN": -3.78, "PBEsol": -3.18, "PBEsol on the mesh": -3.34}, "principal_values_in_HSE06_MHz": [-47.0, -36.5, -35.2], "axis_of_b_in_HSE06": "-0.23 -0.13 0.96"}, {"nucleus": "¹³C", "count": 1, "place_Å": "-1.10 -0.63 -2.97", "from_the_nearest_atom_with_the_most_spin_Å": 1.85, "neighbours": "4 Si at 1.85 to 1.91 Å and 1 Sc at 2.94 Å", "spin_on_each_atom": {"HSE06": 0.074, "DD-PBE0": 0.073, "r²SCAN": 0.071, "PBEsol": 0.07, "PBEsol on the mesh": 0.072}, "spin_in_its_sphere_in_HSE06": {"s": 0.005, "p": 0.033}, "isotropic_a_MHz": {"HSE06": 28.5, "DD-PBE0": 25.9, "r²SCAN": 35.1, "PBEsol": 19.5, "PBEsol on the mesh": 20.6}, "core's_part_of_a_in_HSE06_MHz": -6.56, "axial_b_MHz": {"HSE06": 7.26, "DD-PBE0": 7.17, "r²SCAN": 7.41, "PBEsol": 6.7, "PBEsol on the mesh": 6.87}, "principal_values_in_HSE06_MHz": [43.0, 21.5, 21.0], "axis_of_b_in_HSE06": "0.45 0.26 0.85"}, {"nucleus": "²⁹Si", "count": 2, "place_Å": "2.05 -0.60 -4.87", "from_the_nearest_atom_with_the_most_spin_Å": 2.92, "neighbours": "4 C at 1.87 to 1.90 Å", "spin_on_each_atom": {"HSE06": 0.018, "DD-PBE0": 0.019, "r²SCAN": 0.018, "PBEsol": 0.019, "PBEsol on the mesh": 0.02}, "spin_in_its_sphere_in_HSE06": {"s": 0.003, "p": 0.005, "d": 0.004}, "isotropic_a_MHz": {"HSE06": -28.4, "DD-PBE0": -28.8, "r²SCAN": -30.3, "PBEsol": -29.8, "PBEsol on the mesh": -26.7}, "axial_b_MHz": {"HSE06": -2.15, "DD-PBE0": -2.11, "r²SCAN": -2.21, "PBEsol": -1.97, "PBEsol on the mesh": -1.95}, "principal_values_in_HSE06_MHz": [-32.7, -26.6, -25.9], "axis_of_b_in_HSE06": "0.23 -0.09 0.97"}, {"nucleus": "¹³C", "count": 1, "place_Å": "-2.59 -1.49 -5.48", "from_the_nearest_atom_with_the_most_spin_Å": 4.57, "neighbours": "4 Si at 1.87 to 1.89 Å", "spin_on_each_atom": {"HSE06": 0.019, "DD-PBE0": 0.019, "r²SCAN": 0.02, "PBEsol": 0.02, "PBEsol on the mesh": 0.021}, "spin_in_its_sphere_in_HSE06": {"s": 0.002, "p": 0.01}, "isotropic_a_MHz": {"HSE06": 14.6, "DD-PBE0": 14.5, "r²SCAN": 16.2, "PBEsol": 14.1, "PBEsol on the mesh": 15.2}, "core's_part_of_a_in_HSE06_MHz": -1.71, "axial_b_MHz": {"HSE06": 1.87, "DD-PBE0": 1.91, "r²SCAN": 1.96, "PBEsol": 1.97, "PBEsol on the mesh": 2.01}, "principal_values_in_HSE06_MHz": [18.4, 12.8, 12.7], "axis_of_b_in_HSE06": "0.65 0.37 0.67"}, {"nucleus": "¹³C", "count": 2, "place_Å": "2.05 -0.60 -2.97", "from_the_nearest_atom_with_the_most_spin_Å": 1.86, "neighbours": "4 Si at 1.86 to 1.90 Å", "spin_on_each_atom": {"HSE06": 0.036, "DD-PBE0": 0.036, "r²SCAN": 0.034, "PBEsol": 0.037, "PBEsol on the mesh": 0.037}, "spin_in_its_sphere_in_HSE06": {"s": 0.001, "p": 0.014}, "isotropic_a_MHz": {"HSE06": 6.33, "DD-PBE0": 5.4, "r²SCAN": 10.3, "PBEsol": 3.25, "PBEsol on the mesh": 2.85}, "core's_part_of_a_in_HSE06_MHz": -2.97, "axial_b_MHz": {"HSE06": 3.8, "DD-PBE0": 3.81, "r²SCAN": 3.89, "PBEsol": 3.73, "PBEsol on the mesh": 3.63}, "principal_values_in_HSE06_MHz": [13.9, 2.57, 2.47], "axis_of_b_in_HSE06": "-0.40 0.18 0.90"}], "agreement_between_methods": {"about": "Each is against HSE06. The overlap is 1 − Σ|s − s′|/Σ(|s| + |s′|) over all atoms, and is 1 where their spins are the same. The counts and the mean are over the shells above that have a principal value of 5 MHz or more in HSE06, and the mean is of the changes' sizes, in the principal value whose axis lies nearest to that of HSE06's largest.", "DD-PBE0": {"overlap_of_the_atoms'_spins": 0.98, "shells_with_the_same_sign_of_a": "8 of 8", "same_strongest_shell": true, "mean_change_in_the_largest_principal_value_percent": 3}, "r²SCAN": {"overlap_of_the_atoms'_spins": 0.99, "shells_with_the_same_sign_of_a": "8 of 8", "same_strongest_shell": true, "mean_change_in_the_largest_principal_value_percent": 11}, "PBEsol": {"overlap_of_the_atoms'_spins": 0.93, "shells_with_the_same_sign_of_a": "8 of 8", "same_strongest_shell": true, "mean_change_in_the_largest_principal_value_percent": 12}}, "host_crystal": {"space_group": "P6_3mc", "primitive_cell_Å": ["3.0779 0.0000 0.0000", "-1.5390 2.6655 0.0000", "0.0000 0.0000 10.0772"], "supercell_matrix": [[0, 4, 0], [2, -1, -1], [-5, -2, 0]], "nearest_image_Å": 12.3}, "run_times": ["a rough start in PBEsol or PBEsol+U, an HSE06 relaxation, and the couplings in HSE06 and then in the three other methods, and in PBEsol on a mesh, in VASP (160 atoms): 4,441 s on 16 vCPUs (AMD EPYC)."]}